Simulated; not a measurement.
{"series": "A molecule breaks one of a surface atom's bonds (the proton's relay: none; the surface: bare α-quartz SiO₂(0001), closed by siloxane bridges; the site: 1; the bond: to *O (a back bond); the atom's end groups: F; the atom's bonds to the solid: 3; the earlier steps: 1 × HF)", "what_changes": "the etchant", "about": "These values are gathered from the members' own records, and the series may have further members that aren't given here. A pair of members is compared in the methods that have both. The methods disagree on it if two put it in opposite orders, each by more than any stated margin, and it's otherwise too close to tell if one is within that margin. Signs are counted likewise. A percentage is null where the mean size is within the margin. Agreement between methods doesn't show that they're right.", "quantities": [{"quantity": "the barrier from the lowest earlier minimum on the surface to the saddle, in eV", "methods_and_checks": ["Plane-wave PAW DFT on slabs in VASP 6.6.1, with no zero-point terms. A learned potential proposed the structures, r²SCAN+rVV10 converged them, and any other method is a single point on those. Where 17 saddles from the same search were set against experiments, mostly for small molecules on silicon and metals, r²SCAN+rVV10's energy from the gas was off by 0.38 eV on average (70% of their mean size), and too low in 16. Against seven measured activation energies of eliminations from silanes, halodisilanes and germanes in the gas, r²SCAN+rVV10 with zero-point terms was off by 0.18 eV on average (8%), and missed our mark on the changes between like reactions (0.28 eV off, or about 100% of their mean size). On those molecules ωB97M-V (7%) and CCSD(T) (5%) met our marks. The highest step of one atom's removal didn't predict the measured activation energies of eight whole etches of Si and SiO₂, and missed our mark. Three of those, all by halogens or their atoms, had a stage for which no path to a stable product was found, and the other five were off by 0.8 eV on average (about 80%). These checks, and any counts of repeated searches, are from calculations in our DFT code, another code. The quickest 26 of 28 steps that were searched afresh in both codes had the same sort of outcome, though in one a search found only a part of the path. Their r²SCAN+rVV10 barriers and other energies differed by a mean 0.018 eV (under 2%), and by at most 0.05 eV but for two reaction energies (0.13 and 0.28 eV), whose searches probably found different products. The other 2 weren't compared. RPBE has no dispersion term, so can put a state that dispersion binds, as it does a large adsorbed molecule, far too high. The methods' agreement is therefore also counted without it. A value “on a cluster” is a hybrid's on the slab, corrected to the named method on a cluster that is cut from it, and so isn't independent of that hybrid's."], "members": [{"member": "HCl", "note": "Its own record lists a doubt.", "r²SCAN+rVV10": 1.37, "CCSD(T) on a cluster": 1.63, "HSE06-D3(BJ)": 1.42, "rev-vdW-DF2": 1.28, "RPBE": 1.44, "ωB97M-V on a cluster": 1.49}, {"member": "HF", "note": "Its own record lists a doubt.", "r²SCAN+rVV10": 1.16, "CCSD(T) on a cluster": 1.35, "HSE06-D3(BJ)": 1.23, "rev-vdW-DF2": 1.11, "RPBE": 1.23, "ωB97M-V on a cluster": 1.24}, {"member": "H₂O", "note": "Its own record lists a doubt.", "r²SCAN+rVV10": 1.31, "CCSD(T) on a cluster": 1.52, "HSE06-D3(BJ)": 1.37, "rev-vdW-DF2": 1.19, "RPBE": 1.34, "ωB97M-V on a cluster": 1.42}], "agreement": {"margin": 0.03, "all methods but CCSD(T) on a cluster and RPBE and ωB97M-V on a cluster": {"on_each_member's_sign": {"agree": 3, "disagree": 0}, "on_each_pair's_order": {"agree": 3, "disagree": 0}}, "all methods": {"on_each_member's_sign": {"agree": 3, "disagree": 0}, "on_each_pair's_order": {"agree": 3, "disagree": 0}}, "HSE06-D3(BJ) against r²SCAN+rVV10": {"on_each_member's_sign": {"agree": 3, "disagree": 0}, "on_each_pair's_order": {"agree": 3, "disagree": 0}, "mean_difference": 0.06, "mean_absolute_difference_as_percent_of_the_mean_size": 4.7, "mean_absolute_difference_in_changes_between_members_as_percent_of_their_mean_size": 9.5}, "rev-vdW-DF2 against r²SCAN+rVV10": {"on_each_member's_sign": {"agree": 3, "disagree": 0}, "on_each_pair's_order": {"agree": 3, "disagree": 0}, "mean_difference": -0.0867, "mean_absolute_difference_as_percent_of_the_mean_size": 6.8, "mean_absolute_difference_in_changes_between_members_as_percent_of_their_mean_size": 33.3}, "CCSD(T) on a cluster against r²SCAN+rVV10": {"on_each_member's_sign": {"agree": 3, "disagree": 0}, "on_each_pair's_order": {"agree": 3, "disagree": 0}, "mean_difference": 0.22, "mean_absolute_difference_as_percent_of_the_mean_size": 17.2, "mean_absolute_difference_in_changes_between_members_as_percent_of_their_mean_size": 33.3}, "RPBE against r²SCAN+rVV10": {"on_each_member's_sign": {"agree": 3, "disagree": 0}, "on_each_pair's_order": {"agree": 3, "disagree": 0}, "mean_difference": 0.0567, "mean_absolute_difference_as_percent_of_the_mean_size": 4.4, "mean_absolute_difference_in_changes_between_members_as_percent_of_their_mean_size": 19.0}, "ωB97M-V on a cluster against r²SCAN+rVV10": {"on_each_member's_sign": {"agree": 3, "disagree": 0}, "on_each_pair's_order": {"agree": 3, "disagree": 0}, "mean_difference": 0.103, "mean_absolute_difference_as_percent_of_the_mean_size": 8.1, "mean_absolute_difference_in_changes_between_members_as_percent_of_their_mean_size": 19.0}}}, {"quantity": "the largest rise on the whole way from the reactants to the products, any desorption included, in eV", "methods_and_checks": ["Plane-wave PAW DFT on slabs in VASP 6.6.1, with no zero-point terms. A learned potential proposed the structures, r²SCAN+rVV10 converged them, and any other method is a single point on those. Where 17 saddles from the same search were set against experiments, mostly for small molecules on silicon and metals, r²SCAN+rVV10's energy from the gas was off by 0.38 eV on average (70% of their mean size), and too low in 16. Against seven measured activation energies of eliminations from silanes, halodisilanes and germanes in the gas, r²SCAN+rVV10 with zero-point terms was off by 0.18 eV on average (8%), and missed our mark on the changes between like reactions (0.28 eV off, or about 100% of their mean size). On those molecules ωB97M-V (7%) and CCSD(T) (5%) met our marks. The highest step of one atom's removal didn't predict the measured activation energies of eight whole etches of Si and SiO₂, and missed our mark. Three of those, all by halogens or their atoms, had a stage for which no path to a stable product was found, and the other five were off by 0.8 eV on average (about 80%). These checks, and any counts of repeated searches, are from calculations in our DFT code, another code. The quickest 26 of 28 steps that were searched afresh in both codes had the same sort of outcome, though in one a search found only a part of the path. Their r²SCAN+rVV10 barriers and other energies differed by a mean 0.018 eV (under 2%), and by at most 0.05 eV but for two reaction energies (0.13 and 0.28 eV), whose searches probably found different products. The other 2 weren't compared. RPBE has no dispersion term, so can put a state that dispersion binds, as it does a large adsorbed molecule, far too high. The methods' agreement is therefore also counted without it. A value “on a cluster” is a hybrid's on the slab, corrected to the named method on a cluster that is cut from it, and so isn't independent of that hybrid's."], "members": [{"member": "HCl", "note": "Its own record lists a doubt.", "r²SCAN+rVV10": 1.37, "CCSD(T) on a cluster": 1.63, "HSE06-D3(BJ)": 1.42, "rev-vdW-DF2": 1.28, "RPBE": 1.49, "ωB97M-V on a cluster": 1.49}, {"member": "HF", "note": "Its own record lists a doubt.", "r²SCAN+rVV10": 1.16, "CCSD(T) on a cluster": 1.35, "HSE06-D3(BJ)": 1.23, "rev-vdW-DF2": 1.11, "RPBE": 1.23, "ωB97M-V on a cluster": 1.24}, {"member": "H₂O", "note": "Its own record lists a doubt.", "r²SCAN+rVV10": 1.31, "CCSD(T) on a cluster": 1.52, "HSE06-D3(BJ)": 1.37, "rev-vdW-DF2": 1.19, "RPBE": 1.38, "ωB97M-V on a cluster": 1.42}], "agreement": {"margin": 0.03, "all methods but CCSD(T) on a cluster and RPBE and ωB97M-V on a cluster": {"on_each_member's_sign": {"agree": 3, "disagree": 0}, "on_each_pair's_order": {"agree": 3, "disagree": 0}}, "all methods": {"on_each_member's_sign": {"agree": 3, "disagree": 0}, "on_each_pair's_order": {"agree": 3, "disagree": 0}}, "HSE06-D3(BJ) against r²SCAN+rVV10": {"on_each_member's_sign": {"agree": 3, "disagree": 0}, "on_each_pair's_order": {"agree": 3, "disagree": 0}, "mean_difference": 0.06, "mean_absolute_difference_as_percent_of_the_mean_size": 4.7, "mean_absolute_difference_in_changes_between_members_as_percent_of_their_mean_size": 9.5}, "rev-vdW-DF2 against r²SCAN+rVV10": {"on_each_member's_sign": {"agree": 3, "disagree": 0}, "on_each_pair's_order": {"agree": 3, "disagree": 0}, "mean_difference": -0.0867, "mean_absolute_difference_as_percent_of_the_mean_size": 6.8, "mean_absolute_difference_in_changes_between_members_as_percent_of_their_mean_size": 33.3}, "CCSD(T) on a cluster against r²SCAN+rVV10": {"on_each_member's_sign": {"agree": 3, "disagree": 0}, "on_each_pair's_order": {"agree": 3, "disagree": 0}, "mean_difference": 0.22, "mean_absolute_difference_as_percent_of_the_mean_size": 17.2, "mean_absolute_difference_in_changes_between_members_as_percent_of_their_mean_size": 33.3}, "RPBE against r²SCAN+rVV10": {"on_each_member's_sign": {"agree": 3, "disagree": 0}, "on_each_pair's_order": {"agree": 3, "disagree": 0}, "mean_difference": 0.0867, "mean_absolute_difference_as_percent_of_the_mean_size": 6.8, "mean_absolute_difference_in_changes_between_members_as_percent_of_their_mean_size": 23.8}, "ωB97M-V on a cluster against r²SCAN+rVV10": {"on_each_member's_sign": {"agree": 3, "disagree": 0}, "on_each_pair's_order": {"agree": 3, "disagree": 0}, "mean_difference": 0.103, "mean_absolute_difference_as_percent_of_the_mean_size": 8.1, "mean_absolute_difference_in_changes_between_members_as_percent_of_their_mean_size": 19.0}}}, {"quantity": "the saddle's energy from the gas, in eV", "methods_and_checks": ["Plane-wave PAW DFT on slabs in VASP 6.6.1, with no zero-point terms. A learned potential proposed the structures, r²SCAN+rVV10 converged them, and any other method is a single point on those. Where 17 saddles from the same search were set against experiments, mostly for small molecules on silicon and metals, r²SCAN+rVV10's energy from the gas was off by 0.38 eV on average (70% of their mean size), and too low in 16. Against seven measured activation energies of eliminations from silanes, halodisilanes and germanes in the gas, r²SCAN+rVV10 with zero-point terms was off by 0.18 eV on average (8%), and missed our mark on the changes between like reactions (0.28 eV off, or about 100% of their mean size). On those molecules ωB97M-V (7%) and CCSD(T) (5%) met our marks. The highest step of one atom's removal didn't predict the measured activation energies of eight whole etches of Si and SiO₂, and missed our mark. Three of those, all by halogens or their atoms, had a stage for which no path to a stable product was found, and the other five were off by 0.8 eV on average (about 80%). These checks, and any counts of repeated searches, are from calculations in our DFT code, another code. The quickest 26 of 28 steps that were searched afresh in both codes had the same sort of outcome, though in one a search found only a part of the path. Their r²SCAN+rVV10 barriers and other energies differed by a mean 0.018 eV (under 2%), and by at most 0.05 eV but for two reaction energies (0.13 and 0.28 eV), whose searches probably found different products. The other 2 weren't compared. RPBE has no dispersion term, so can put a state that dispersion binds, as it does a large adsorbed molecule, far too high. The methods' agreement is therefore also counted without it. A value “on a cluster” is a hybrid's on the slab, corrected to the named method on a cluster that is cut from it, and so isn't independent of that hybrid's."], "members": [{"member": "HCl", "note": "Its own record lists a doubt.", "r²SCAN+rVV10": 1.13, "CCSD(T) on a cluster": 1.41, "HSE06-D3(BJ)": 1.18, "rev-vdW-DF2": 1.06, "RPBE": 1.49, "ωB97M-V on a cluster": 1.26}, {"member": "HF", "note": "Its own record lists a doubt.", "r²SCAN+rVV10": 0.82, "CCSD(T) on a cluster": 1.08, "HSE06-D3(BJ)": 0.95, "rev-vdW-DF2": 0.81, "RPBE": 1.17, "ωB97M-V on a cluster": 0.95}, {"member": "H₂O", "note": "Its own record lists a doubt.", "r²SCAN+rVV10": 0.99, "CCSD(T) on a cluster": 1.28, "HSE06-D3(BJ)": 1.11, "rev-vdW-DF2": 0.94, "RPBE": 1.38, "ωB97M-V on a cluster": 1.15}], "agreement": {"margin": 0.03, "all methods but CCSD(T) on a cluster and RPBE and ωB97M-V on a cluster": {"on_each_member's_sign": {"agree": 3, "disagree": 0}, "on_each_pair's_order": {"agree": 3, "disagree": 0}}, "all methods": {"on_each_member's_sign": {"agree": 3, "disagree": 0}, "on_each_pair's_order": {"agree": 3, "disagree": 0}}, "HSE06-D3(BJ) against r²SCAN+rVV10": {"on_each_member's_sign": {"agree": 3, "disagree": 0}, "on_each_pair's_order": {"agree": 3, "disagree": 0}, "mean_difference": 0.1, "mean_absolute_difference_as_percent_of_the_mean_size": 10.2, "mean_absolute_difference_in_changes_between_members_as_percent_of_their_mean_size": 25.8}, "rev-vdW-DF2 against r²SCAN+rVV10": {"on_each_member's_sign": {"agree": 3, "disagree": 0}, "on_each_pair's_order": {"agree": 3, "disagree": 0}, "mean_difference": -0.0433, "mean_absolute_difference_as_percent_of_the_mean_size": 4.4, "mean_absolute_difference_in_changes_between_members_as_percent_of_their_mean_size": 19.4}, "CCSD(T) on a cluster against r²SCAN+rVV10": {"on_each_member's_sign": {"agree": 3, "disagree": 0}, "on_each_pair's_order": {"agree": 3, "disagree": 0}, "mean_difference": 0.277, "mean_absolute_difference_as_percent_of_the_mean_size": 28.2, "mean_absolute_difference_in_changes_between_members_as_percent_of_their_mean_size": 9.7}, "RPBE against r²SCAN+rVV10": {"on_each_member's_sign": {"agree": 3, "disagree": 0}, "on_each_pair's_order": {"agree": 3, "disagree": 0}, "mean_difference": 0.367, "mean_absolute_difference_as_percent_of_the_mean_size": 37.4, "mean_absolute_difference_in_changes_between_members_as_percent_of_their_mean_size": 12.9}, "ωB97M-V on a cluster against r²SCAN+rVV10": {"on_each_member's_sign": {"agree": 3, "disagree": 0}, "on_each_pair's_order": {"agree": 3, "disagree": 0}, "mean_difference": 0.14, "mean_absolute_difference_as_percent_of_the_mean_size": 14.3, "mean_absolute_difference_in_changes_between_members_as_percent_of_their_mean_size": 9.7}}}, {"quantity": "the adsorption energy, in eV", "methods_and_checks": ["Plane-wave PAW DFT on slabs in VASP 6.6.1, with no zero-point terms. A learned potential proposed the structures, r²SCAN+rVV10 converged them, and any other method is a single point on those. Where 17 saddles from the same search were set against experiments, mostly for small molecules on silicon and metals, r²SCAN+rVV10's energy from the gas was off by 0.38 eV on average (70% of their mean size), and too low in 16. Against seven measured activation energies of eliminations from silanes, halodisilanes and germanes in the gas, r²SCAN+rVV10 with zero-point terms was off by 0.18 eV on average (8%), and missed our mark on the changes between like reactions (0.28 eV off, or about 100% of their mean size). On those molecules ωB97M-V (7%) and CCSD(T) (5%) met our marks. The highest step of one atom's removal didn't predict the measured activation energies of eight whole etches of Si and SiO₂, and missed our mark. Three of those, all by halogens or their atoms, had a stage for which no path to a stable product was found, and the other five were off by 0.8 eV on average (about 80%). These checks, and any counts of repeated searches, are from calculations in our DFT code, another code. The quickest 26 of 28 steps that were searched afresh in both codes had the same sort of outcome, though in one a search found only a part of the path. Their r²SCAN+rVV10 barriers and other energies differed by a mean 0.018 eV (under 2%), and by at most 0.05 eV but for two reaction energies (0.13 and 0.28 eV), whose searches probably found different products. The other 2 weren't compared. RPBE has no dispersion term, so can put a state that dispersion binds, as it does a large adsorbed molecule, far too high. The methods' agreement is therefore also counted without it. A value “on a cluster” is a hybrid's on the slab, corrected to the named method on a cluster that is cut from it, and so isn't independent of that hybrid's."], "members": [{"member": "HCl", "note": "Its own record lists a doubt.", "r²SCAN+rVV10": -0.24, "CCSD(T) on a cluster": -0.23, "HSE06-D3(BJ)": -0.25, "rev-vdW-DF2": -0.23, "RPBE": 0.05, "ωB97M-V on a cluster": -0.23}, {"member": "HF", "note": "Its own record lists a doubt.", "r²SCAN+rVV10": -0.34, "CCSD(T) on a cluster": -0.27, "HSE06-D3(BJ)": -0.28, "rev-vdW-DF2": -0.29, "RPBE": -0.05, "ωB97M-V on a cluster": -0.29}, {"member": "H₂O", "note": "Its own record lists a doubt.", "r²SCAN+rVV10": -0.32, "CCSD(T) on a cluster": -0.24, "HSE06-D3(BJ)": -0.25, "rev-vdW-DF2": -0.26, "RPBE": 0.04, "ωB97M-V on a cluster": -0.27}], "agreement": {"margin": 0.03, "all methods but CCSD(T) on a cluster and RPBE and ωB97M-V on a cluster": {"on_each_member's_sign": {"agree": 3, "disagree": 0}, "on_each_pair's_order": {"agree": 0, "disagree": 0, "too_close_to_tell": 3}}, "all methods": {"on_each_member's_sign": {"agree": 1, "disagree": 2}, "on_each_pair's_order": {"agree": 0, "disagree": 0, "too_close_to_tell": 3}}, "HSE06-D3(BJ) against r²SCAN+rVV10": {"on_each_member's_sign": {"agree": 3, "disagree": 0}, "on_each_pair's_order": {"agree": 0, "disagree": 0, "too_close_to_tell": 3}, "mean_difference": 0.04, "mean_absolute_difference_as_percent_of_the_mean_size": 15.6, "mean_absolute_difference_in_changes_between_members_as_percent_of_their_mean_size": 80.0}, "rev-vdW-DF2 against r²SCAN+rVV10": {"on_each_member's_sign": {"agree": 3, "disagree": 0}, "on_each_pair's_order": {"agree": 1, "disagree": 0, "too_close_to_tell": 2}, "mean_difference": 0.04, "mean_absolute_difference_as_percent_of_the_mean_size": 13.3, "mean_absolute_difference_in_changes_between_members_as_percent_of_their_mean_size": 50.0}, "CCSD(T) on a cluster against r²SCAN+rVV10": {"on_each_member's_sign": {"agree": 3, "disagree": 0}, "on_each_pair's_order": {"agree": 1, "disagree": 0, "too_close_to_tell": 2}, "mean_difference": 0.0533, "mean_absolute_difference_as_percent_of_the_mean_size": 17.8, "mean_absolute_difference_in_changes_between_members_as_percent_of_their_mean_size": 70.0}, "RPBE against r²SCAN+rVV10": {"on_each_member's_sign": {"agree": 1, "disagree": 2}, "on_each_pair's_order": {"agree": 1, "disagree": 0, "too_close_to_tell": 2}, "mean_difference": 0.313, "mean_absolute_difference_as_percent_of_the_mean_size": 104.4, "mean_absolute_difference_in_changes_between_members_as_percent_of_their_mean_size": 70.0}, "ωB97M-V on a cluster against r²SCAN+rVV10": {"on_each_member's_sign": {"agree": 3, "disagree": 0}, "on_each_pair's_order": {"agree": 2, "disagree": 0, "too_close_to_tell": 1}, "mean_difference": 0.0367, "mean_absolute_difference_as_percent_of_the_mean_size": 12.2, "mean_absolute_difference_in_changes_between_members_as_percent_of_their_mean_size": 40.0}}}, {"quantity": "the reaction energy, in eV", "methods_and_checks": ["Plane-wave PAW DFT on slabs in VASP 6.6.1, with no zero-point terms. A learned potential proposed the structures, r²SCAN+rVV10 converged them, and any other method is a single point on those. Where 17 saddles from the same search were set against experiments, mostly for small molecules on silicon and metals, r²SCAN+rVV10's energy from the gas was off by 0.38 eV on average (70% of their mean size), and too low in 16. Against seven measured activation energies of eliminations from silanes, halodisilanes and germanes in the gas, r²SCAN+rVV10 with zero-point terms was off by 0.18 eV on average (8%), and missed our mark on the changes between like reactions (0.28 eV off, or about 100% of their mean size). On those molecules ωB97M-V (7%) and CCSD(T) (5%) met our marks. The highest step of one atom's removal didn't predict the measured activation energies of eight whole etches of Si and SiO₂, and missed our mark. Three of those, all by halogens or their atoms, had a stage for which no path to a stable product was found, and the other five were off by 0.8 eV on average (about 80%). These checks, and any counts of repeated searches, are from calculations in our DFT code, another code. The quickest 26 of 28 steps that were searched afresh in both codes had the same sort of outcome, though in one a search found only a part of the path. Their r²SCAN+rVV10 barriers and other energies differed by a mean 0.018 eV (under 2%), and by at most 0.05 eV but for two reaction energies (0.13 and 0.28 eV), whose searches probably found different products. The other 2 weren't compared. RPBE has no dispersion term, so can put a state that dispersion binds, as it does a large adsorbed molecule, far too high. The methods' agreement is therefore also counted without it. A value “on a cluster” is a hybrid's on the slab, corrected to the named method on a cluster that is cut from it, and so isn't independent of that hybrid's."], "members": [{"member": "HCl", "note": "Its own record lists a doubt. It's to the lowest product found, which is at another bond or site than the path. The path's own is +0.77 eV in r²SCAN+rVV10.", "r²SCAN+rVV10": 0.16, "HSE06-D3(BJ)": 0.16, "rev-vdW-DF2": 0.16, "RPBE": 0.5}, {"member": "HF", "note": "Its own record lists a doubt. It's to the lowest product found, which is at another bond or site than the path. The path's own is +0.12 eV in r²SCAN+rVV10.", "r²SCAN+rVV10": -0.41, "HSE06-D3(BJ)": -0.3, "rev-vdW-DF2": -0.34, "RPBE": -0.07}, {"member": "H₂O", "note": "Its own record lists a doubt. It's to the lowest product found, which is at another bond or site than the path. The path's own is +0.05 eV in r²SCAN+rVV10.", "r²SCAN+rVV10": -0.03, "HSE06-D3(BJ)": 0.06, "rev-vdW-DF2": -0.01, "RPBE": 0.31}], "agreement": {"margin": 0.03, "all methods but RPBE": {"on_each_member's_sign": {"agree": 2, "disagree": 0, "too_close_to_tell": 1}, "on_each_pair's_order": {"agree": 3, "disagree": 0}}, "all methods": {"on_each_member's_sign": {"agree": 2, "disagree": 0, "too_close_to_tell": 1}, "on_each_pair's_order": {"agree": 3, "disagree": 0}}, "HSE06-D3(BJ) against r²SCAN+rVV10": {"on_each_member's_sign": {"agree": 2, "disagree": 0, "too_close_to_tell": 1}, "on_each_pair's_order": {"agree": 3, "disagree": 0}, "mean_difference": 0.0667, "mean_absolute_difference_as_percent_of_the_mean_size": 33.3, "mean_absolute_difference_in_changes_between_members_as_percent_of_their_mean_size": 19.3}, "rev-vdW-DF2 against r²SCAN+rVV10": {"on_each_member's_sign": {"agree": 2, "disagree": 0, "too_close_to_tell": 1}, "on_each_pair's_order": {"agree": 3, "disagree": 0}, "mean_difference": 0.03, "mean_absolute_difference_as_percent_of_the_mean_size": 15.0, "mean_absolute_difference_in_changes_between_members_as_percent_of_their_mean_size": 12.3}, "RPBE against r²SCAN+rVV10": {"on_each_member's_sign": {"agree": 2, "disagree": 0, "too_close_to_tell": 1}, "on_each_pair's_order": {"agree": 3, "disagree": 0}, "mean_difference": 0.34, "mean_absolute_difference_as_percent_of_the_mean_size": 170.0, "mean_absolute_difference_in_changes_between_members_as_percent_of_their_mean_size": 0.0}}}]}